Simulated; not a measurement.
{"formula": "CeFe4P12", "space_group": "Im-3", "property": "lattice thermal conductivity", "of": {"temperature_K": 300}, "method": {"name": "the phonons' Boltzmann equation with three-phonon, four-phonon and isotope scattering, and wave-like tunnelling between branches, on forces from r²SCAN", "program": "The DFT code, phono3py 4.13 and FourPhonon 1.3, with our own scripts for the force constants and the isotopes' scattering", "known_error": "In our test of r²SCAN near 300 K on 44 crystals that are bonded in three dimensions, it lay typically 13% above single crystals' measured values and 50% above polycrystals', and one in ten was off by a factor of 2. Our tests used an earlier version of our scripts."}, "notes": ["The conductivity is a mean over directions, for the perfect lattice as it is at 0 K, whether or not that survives to this temperature.", "The force constants were fitted to the forces in 52 randomly displaced supercells, with Born charges found by perturbation theory with r²SCAN.", "The strongest bonds set the cubic forces' share, which says little of a loosely held atom.", "The carriers' medians are weighted by the heat that each mode carries, and that of the free path needn't be the product of the other two. These medians follow whichever modes still carry the heat, so more scattering can raise them.", "Branches are counted from the lowest at each wavevector.", "The phonons' mesh has 343 wavevectors, and a listed mode's share of the heat is that of all its equivalent wavevectors together. The modes nearest Γ also stand for the longer waves that the mesh misses, so their shares, and those of the lowest frequencies, depend on the mesh.", "Tunnelling between branches is in the conductivity, and is left out of the shares of the heat and of the medians.", "The crystal is taken as perfectly ordered, and any mixing of its elements on one kind of site, as in a solid solution, would usually lower the conductivity, and greatly if their masses differ widely.", "Wavevectors q are in the reciprocal axes of the conventional cell.", "The remaining notes are on the crystal's structure and ground state.", "r²SCAN leaves the 4f electron of trivalent Ce at the Fermi level, which can make an insulator a metal. A partly filled 4f shell has several states in r²SCAN, and a calculation can end in one that is up to 0.1 eV per atom above the lowest."], "structure": {"cell": {"a": 7.761}, "sites": [["Ce", "2a", 0, 0, 0], ["Fe", "8c", 0.25, 0.25, 0.25], ["P", "24g", 0, 0.151, 0.3513]], "relaxed_in": "r²SCAN", "starting_structure": "a calculated one from the Materials Project"}, "values": {"conductivity_W_per_m_K": 21, "isotopically_pure_conductivity_W_per_m_K": 21, "conductivity_in_100_nm_grains_W_per_m_K": 12, "frequency_below_which_heat_is_carried_in_100_nm_grains_cm-1": {"50%": 177, "90%": 296}, "percent_of_heat_by_the_lowest_three_branches_in_100_nm_grains": 22, "lattice_thermal_diffusivity_mm2_per_s": 8.3, "isochoric_heat_capacity_MJ_per_m3_K": 2.48, "heat_carriers": {"median_free_path_nm": 45, "median_speed_km_per_s": 3.6, "median_lifetime_ps": 14, "percent_of_heat_capacity_that_carries_half_the_heat": 2.2}, "frequency_below_which_heat_is_carried_cm-1": {"50%": 145, "90%": 264}, "percent_of_heat_by_frequency_cm-1": {"0 to 50": 16, "50 to 100": 26, "100 to 150": 11, "150 to 200": 19, "200 to 250": 16, "250 to 300": 8, "300 to 350": 3, "over 350": 3}, "percent_of_heat_by_branch": {"1": 18, "2": 11, "3": 13, "4": 9, "5": 8, "6": 9, "7 to 51": 32}, "modes_that_carry_the_most_heat": [{"branch": 1, "at": "q = (1/7, 1/7, 0)", "equivalent_wavevectors": 12, "frequency_cm-1": 44, "speed_km_per_s": 4.7, "lifetime_ps": 95, "percent_of_heat": 11.7}, {"branch": 3, "at": "q = (1/7, 1/7, 0)", "equivalent_wavevectors": 12, "frequency_cm-1": 69, "speed_km_per_s": 7.0, "lifetime_ps": 42, "percent_of_heat": 11.0}, {"branch": 2, "at": "q = (1/7, 1/7, 0)", "equivalent_wavevectors": 12, "frequency_cm-1": 46, "speed_km_per_s": 5.0, "lifetime_ps": 30, "percent_of_heat": 4.2}, {"branch": 1, "at": "q = (2/7, 1/7, 1/7)", "equivalent_wavevectors": 24, "frequency_cm-1": 72, "speed_km_per_s": 3.6, "lifetime_ps": 27, "percent_of_heat": 2.8}, {"branch": 2, "at": "q = (2/7, 1/7, 1/7)", "equivalent_wavevectors": 24, "frequency_cm-1": 74, "speed_km_per_s": 3.8, "lifetime_ps": 23, "percent_of_heat": 2.6}, {"branch": 6, "at": "q = (2/7, 1/7, 1/7)", "equivalent_wavevectors": 24, "frequency_cm-1": 144, "speed_km_per_s": 5.3, "lifetime_ps": 9.2, "percent_of_heat": 1.7}, {"branch": 1, "at": "q = (2/7, 0, 0)", "equivalent_wavevectors": 6, "frequency_cm-1": 60, "speed_km_per_s": 4.2, "lifetime_ps": 45, "percent_of_heat": 1.7}, {"branch": 2, "at": "q = (2/7, 0, 0)", "equivalent_wavevectors": 6, "frequency_cm-1": 60, "speed_km_per_s": 4.2, "lifetime_ps": 41, "percent_of_heat": 1.6}], "heat_capacity_weighted_anharmonic_linewidth_percent_of_frequency": 0.28, "cubic_forces_at_classical_thermal_displacements_percent_of_harmonic": 12, "four_phonon_percent_of_heat_carrying_phonons_scattering": 3, "tunnelling_percent_of_conductivity": 2}, "measured": ["The measured thermal conductivity of the lattice is 14 W/(m K), at room temperature, by a flash diffusivity technique, on a hot-pressed polycrystal (Feigelson et al., Report CMRP-96-12(N), 2001).", "Defects scatter too, so a real sample's value tends to lie below a perfect crystal's.", "Measured: thermal conductivity 14 W/(m K) (filled skutterudite, polycrystal, 1.4e+19 carriers per cm³, 300 K, p-type, hot-pressed, 99% dense).", "Measured: thermal conductivity 14 W/(m K) (filled skutterudite, 298 K)."], "ground_state": {"method": "r²SCAN", "program": "dft", "energy_above_hull_meV_per_atom": 0, "magnetic_order": "none"}, "notes_on_the_results": {"notes": ["The isotopes' scattering is by Tamura's formula, with each atom's density of modes from our own sum over 19,607 wavevectors, in place of phono3py's widths. The Boltzmann equation's time includes two further solutions that were made as checks.", "The conductivity may not be converged, since in the relaxation-time approximation it changes by 10% between a coarser mesh of phonons and this one.", "The conductivity would be 4% higher without four-phonon scattering, and unchanged in the relaxation-time approximation.", "Our own correction for the longest sound waves, which phono3py's mesh samples poorly, gives 13% of the conductivity.", "The grains' walls are taken to scatter every phonon. The conductivity in grains includes 0.37 W/(m K) of tunnelling, which was calculated again with the walls' scattering added to the modes' widths.", "By the fitted force constants, the lowest optical mode at Γ is 110 cm⁻¹, with 77% of its kinetic energy on Ce and 14% on P; and the lowest mode of the waves that double the cell, at N, is 90 cm⁻¹, moving the atoms mostly across the wavevector, with 90% of its kinetic energy on Ce. A mode can be low because its atoms are heavy, so these shares needn't show which atom is held most loosely.", "A separate calculation of its harmonic spectrum, by frozen waves, found no imaginary mode at its own wavevectors.", "The remaining notes are on the crystal's structure and ground state.", "At its size, the gap in r²SCAN is typically 20 to 40% too narrow, by our tests, and can be under half the real one."]}, "run_times": {"this_property": ["Drawing of randomly displaced supercells: 1 s on 4 vCPUs (AMD EPYC).", "r²SCAN single point, 56 runs: from 8 s (51 atoms, 9 k-points) to 37 s (85 atoms, 16 k-points) on 16 vCPUs (AMD EPYC), summing to 17 min.", "r²SCAN DFPT permittivity and Born charges with their ground state (17 atoms, 6×6×6 k-mesh, 8×8×8 k-mesh for the field's response in a reduced basis): 3.1 min on 16 vCPUs (Intel Xeon).", "phono3py and FourPhonon, phonon Boltzmann transport with three-phonon scattering and randomly sampled four-phonon processes, after a fit of force constants to given forces (17 atoms, 343 three-phonon q-points): 1.9 min on 16 vCPUs (AMD EPYC).", "Together these used 5.8 vCPU-hours."]}}